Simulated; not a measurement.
{"formula": "Gd2V2O7", "space_group": "P-1", "property": "band gap", "method": {"name": "HSE06, without phonons or spin–orbit coupling", "program": "dft", "known_error": "In our tests on 44 magnetic insulators of 3d metals, HSE06 missed the measured gap, mostly an edge of absorption, by 0.7 eV on average, and was usually too wide."}, "notes": ["The least direct gap is taken within one spin.", "HSE06's band edges were sought on its k-mesh, at points where the ground state's bands lie at or near their edges, and where its own levels pointed to a narrower gap. So a place that symmetry doesn't fix is usually taken from those bands, and is only rough.", "Excitations within a partly filled d shell can absorb light far below this gap.", "HSE06 with spin–orbit coupling isn't set up here for magnets.", "Coordinates of k are in the reciprocal axes of the conventional cell.", "The remaining notes are on the crystal's structure and ground state.", "r²SCAN+U can choose the wrong magnetic order, or give one to a crystal that really has none."], "caution": "The crystal's structure or ground state is in some doubt; see the notes after the results.", "structure": {"cell": {"a": 6.733, "b": 6.869, "c": 6.933, "alpha": 87.02, "beta": 63.43, "gamma": 85.34}, "sites": [["Gd", "2i", 0.2224, 0.4093, 0.2227], ["Gd", "2i", 0.2437, 0.8452, 0.828], ["V", "2i", 0.2242, 0.9274, 0.3469], ["V", "2i", 0.3111, 0.3368, 0.7076], ["O", "2i", 0.0195, 0.8854, 0.6382], ["O", "2i", 0.1408, 0.1819, 0.9313], ["O", "2i", 0.1528, 0.4633, 0.5912], ["O", "2i", 0.2327, 0.7594, 0.1743], ["O", "2i", 0.3791, 0.5154, 0.8524], ["O", "2i", 0.403, 0.1312, 0.236], ["O", "2i", 0.4451, 0.8099, 0.445]], "relaxed_in": "r²SCAN+U (U = 1 eV on V)", "starting_structure": "a calculated one from the Alexandria database"}, "values": {"band_gap_eV": 2.67, "gap_type": "indirect", "valence_top_at": "near k = (0.44, −0.27, 0.44)", "conduction_bottom_at": "zone-boundary point k = (0, 0.5, 0.5)", "least_direct_gap_eV": 2.71, "least_direct_gap_at": "zone-boundary point k = (0, 0.5, 0.5)", "band_gap_with_spin_orbit_eV": null, "sizes_of_the_largest_moments_within_atomic_spheres_μB": {"Gd": 6.86, "V": 0.73}}, "ground_state": {"method": "r²SCAN+U", "program": "dft", "energy_above_hull_meV_per_atom": 80, "band_gap_eV": 1.11, "magnetic_order": "ferrimagnetic", "kind_of_order_is_decided_in_this_method": false}, "notes_on_the_results": {"notes": ["Both edges belong to the majority spin.", "The remaining notes are on the crystal's structure and ground state.", "Another structure of this formula, one from the Materials Project in space group Fd-3m, lies 18 meV per atom below the crystal.", "The magnetic order is undecided, since the lowest states are too close to rank with confidence.", "The gap depends on the order: in r²SCAN+U and on the same k-points, another state, with opposed spins and no net moment, has a gap that is 0.12 eV wider."]}, "run_times": {"this_property": ["HSE06 single point with band energies (22 atoms, 3×3×3 k-mesh, bands at 4 k-points, spin-polarised): 1.7 min on 16 vCPUs (AMD EPYC)."]}}